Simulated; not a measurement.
{"material": "amorphous Sb₅₀As₁₇Se₂₄S₉", "nominal_atomic_percent": {"As": 17.0, "S": 9.0, "Sb": 50.0, "Se": 24.0}, "how_its_cells_were_made": "A learned potential (a NEP) cooled 6 melts of about 100 atoms (starting temperature 1200 K) at 0.7 K/ps, under 0.3 GPa, and another, PET-MAD, annealed them. VASP, in r²SCAN+rVV10 without spin, then relaxed each glass's atoms and volume at 0 K. The melts were cooled under a load, which was chosen to bring six trial glasses near their measured densities. So fast a quench leaves more disorder than a real glass has, and the composition may really crystallise or unmix.", "cell": "Number 4 of 6. One cell's values scatter about the glass's.", "atoms_in_the_cell": {"As": 17, "S": 9, "Sb": 51, "Se": 24}, "structure": {"method": "A learned potential's quench, last relaxed in r²SCAN+rVV10 by our DFT code.", "cubic_cell_side_angstrom": 14.367, "positions_angstrom": {"As": [[10.88, 13.74, 7.21], [13.58, 11.31, 5.64], [6.25, 0.02, 11.67], [11.08, 12.42, 2.94], [5.98, 8.11, 7.18], [5.74, 4.31, 12.74], [9.32, 0.76, 5.96], [5.48, 1.89, 0.88], [13.1, 13.83, 2.92], [5.59, 8.64, 13.64], [3.91, 0.06, 1.48], [5.71, 4.1, 7.06], [6.94, 0.28, 6.62], [5.2, 6.12, 8.46], [7.01, 3.02, 8.91], [2.97, 10.09, 5.64], [14.22, 11.08, 7.97]], "S": [[11.39, 8.78, 3.58], [8.6, 7.7, 0.58], [10.73, 9.47, 7.91], [9.5, 5.06, 12.58], [13.06, 6.59, 11.6], [2.23, 8.46, 8.92], [13.8, 0.67, 8.95], [0.85, 2.68, 4.77], [10.81, 2.23, 9.2]], "Sb": [[5.29, 12.18, 2.06], [0.87, 2.97, 9.96], [4.82, 1.79, 10.24], [10.91, 11.69, 5.51], [9.76, 5.74, 3.08], [3.83, 1.09, 3.98], [13.39, 9.43, 11.37], [13.37, 14.33, 0.28], [2.45, 8.91, 11.72], [3.2, 13.02, 13.14], [8.98, 13.85, 0.13], [0.45, 13.7, 5.46], [1.39, 13.7, 8.28], [10.62, 7.68, 9.54], [13.16, 6.97, 3.63], [8.4, 7.6, 6.02], [14.11, 8.53, 8.65], [2.31, 7.86, 1.61], [4.22, 12.25, 4.73], [6.6, 11.96, 6.33], [5.72, 11.41, 10.59], [7.43, 1.68, 13.41], [14.3, 5.65, 13.43], [12.83, 1.14, 6.63], [11.97, 11.2, 9.39], [13.69, 3.22, 2.91], [6.89, 5.34, 10.46], [2.22, 11.68, 10.74], [12.66, 10.37, 2.2], [10.59, 3.49, 14.15], [1.14, 9.74, 3.71], [4.28, 6.28, 13.93], [9.12, 10.01, 1.34], [0.79, 12.02, 0.07], [4.05, 0.54, 7.75], [9.67, 11.17, 11.85], [6.72, 1.18, 4.09], [2.18, 4.82, 4.83], [5.26, 8.54, 10.93], [11.91, 4.38, 10.06], [8.25, 11.59, 9.35], [3.57, 3.02, 13.73], [5.96, 5.63, 1.83], [2.41, 6.0, 8.52], [8.43, 0.05, 10.11], [5.44, 8.33, 2.85], [4.75, 3.93, 3.87], [10.47, 7.29, 13.33], [9.43, 3.07, 7.38], [4.14, 7.7, 5.32], [7.48, 11.49, 13.75]], "Se": [[11.85, 1.41, 3.5], [4.67, 11.85, 8.19], [10.22, 14.01, 12.03], [12.15, 5.39, 0.73], [0.28, 7.66, 5.58], [13.86, 4.45, 8.27], [9.14, 3.46, 1.95], [7.84, 5.36, 4.83], [11.38, 10.31, 14.26], [2.58, 1.07, 12.11], [1.54, 5.36, 2.34], [7.54, 13.28, 2.87], [14.07, 12.12, 11.36], [8.94, 6.13, 8.37], [3.54, 9.91, 14.07], [0.58, 1.9, 0.96], [1.88, 12.11, 2.46], [11.64, 5.24, 4.88], [7.57, 9.24, 3.92], [13.32, 2.97, 11.79], [0.18, 8.1, 0.16], [8.88, 8.46, 11.38], [2.29, 5.18, 10.94], [3.46, 3.15, 7.31]]}}, "density": {"method": "The volume that VASP's r²SCAN+rVV10 gave after the learned potential's quench.", "known_error": "It was about 4% under the measured density in 32 chalcogenide glasses and films.", "g_per_cm3": 5.41}, "thermal_conductivity": {"method": "Calculated by the harmonic theory of Allen and Feldman, in r²SCAN+rVV10 without spin, by our plane-wave PAW DFT code. That relaxed the cell's atoms again at its volume, to 0.003 eV/Å, and found its force constants by perturbation theory, at 300 eV and Γ. They were interpolated to 4×4×4 wavevectors. The long-ranged forces of the Born charges are left out in this cell, and the levels there are smeared by 0.05 eV. A mode's diffusivity sums its couplings to the others by the heat flux, and we gave that sum's delta function a Gaussian's standard deviation of 0.35 meV, which is four spacings of the lower half of the modes. The modes have Bose–Einstein statistics, and the structure is frozen at every temperature. Anharmonicity, the long free paths of sound waves, any electrons' heat and a film's interfaces are left out.", "known_error": "It usually reads low, and it failed its check on changes. For about 35 chalcogenide glasses and films at room temperature, it gave a median of about 0.75 of the measured value, and 0.6 to 1.15 for eight in ten. Most bulk selenides read about 0.7, as did Ge₂Sb₂Te₅, the best-measured film, while one laboratory's films and two Te-rich glasses mostly read high. It followed the changes among bulk Ge–Ga–Se glasses, but among like tellurides it did worse than assuming none. Other temperatures are unchecked, and many such glasses soften or crystallise below 600 K.", "at_300_k_w_per_m_k": 0.167, "along_x_y_and_z_at_300_k_w_per_m_k": [0.154, 0.173, 0.175], "by_temperature_w_per_m_k": {"100 K": 0.154, "150 K": 0.162, "200 K": 0.165, "250 K": 0.167, "300 K": 0.167, "400 K": 0.168, "500 K": 0.169, "600 K": 0.169}, "notes_on_the_results": {"cautions": ["Its response to a field was very uneven, or off by over 10% by the program's estimate, so it was run again without the field."]}}, "run_times": ["r²SCAN+rVV10 relaxation, perturbation theory with a field and Allen–Feldman sums in our DFT code (101 atoms): 1,043 s on 16 vCPUs (AMD EPYC).", "r²SCAN+rVV10 relaxation, perturbation theory and Allen–Feldman sums in our DFT code (101 atoms): 974 s on 16 vCPUs (AMD EPYC)."]}